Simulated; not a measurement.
{"formula": "Y6IrSb2", "space_group": "P-62m", "property": "magnetic ordering temperature, exchange couplings and magnons", "method": {"name": "r²SCAN linear response, with a classical Monte Carlo", "program": "The DFT code and UppASD 6.0.2"}, "notes": ["The spins are turned slightly, with all the electrons free to relax, and the energy is mapped on E = −Σ J e·e over pairs of unit vectors, so a positive J favours parallel spins.", "The model leaves out anisotropy, which can hold a collinear order against a small gain.", "The Curie–Weiss temperature is much rougher than an ordering temperature, and can have the wrong sign where couplings compete.", "A coupling's neighbours are the number of such pairs that an atom of its first site has, on average.", "An element's sites are numbered as they come in the structure.", "The values leave out spin–orbit coupling.", "The remaining notes are on the crystal's structure and ground state.", "r²SCAN+rVV10 can give a metal moments that are too large, or that the real one lacks, and can choose the wrong order."], "caution": "Some of these results are doubtful; see the notes after them.", "structure": {"cell": {"a": 8.234, "c": 4.145}, "sites": [["Y", "3f", 0.3994, 0, 0], ["Y", "3g", 0.7591, 0, 0.5], ["Ir", "1a", 0, 0, 0], ["Sb", "2d", "1/3", "2/3", 0.5]], "relaxed_in": "r²SCAN+rVV10", "starting_structure": "a calculated one from the Open Quantum Materials Database"}, "values": {"curie_temperature_K": null, "mean_field_temperature_K": null, "curie_weiss_temperature_K": 341, "model_keeps_the_order": false, "magnon_bandwidth_meV": null, "mean_spins_with_what_they_induce_μB": {"Y1": 1.12}, "chief_couplings": [{"pair": "Y1–Y1", "distance_Å": 4.15, "neighbours": 2, "J_meV": 29.6}, {"pair": "Y1–Y1", "distance_Å": 4.36, "neighbours": 4, "J_meV": 7.6}, {"pair": "Y1–Y1", "distance_Å": 5.7, "neighbours": 2, "J_meV": -13.1}, {"pair": "Y1–Y1", "distance_Å": 6.02, "neighbours": 8, "J_meV": 2.9}, {"pair": "Y1–Y1", "distance_Å": 7.04, "neighbours": 4, "J_meV": -2.5}, {"pair": "Y1–Y1", "distance_Å": 8.29, "neighbours": 2, "J_meV": -6.2}]}, "ground_state": {"method": "r²SCAN+rVV10", "program": "dft", "energy_above_hull_meV_per_atom": 19, "magnetic_order": "ferromagnetic"}, "notes_on_the_results": {"notes": ["In this calculation it is a metal. The moments on Y2 (0.42 μB) and Sb (0.15 μB) count as induced, and not as spins. Induced moments are by Hirshfeld's partitioning.", "All of one atom's couplings add up to: Y1 +88.1 meV. The model fades them out between 12 and 24 Å, and each sum is of the faded ones, though the chief couplings are given whole. Couplings that aren't listed change these sums markedly.", "Cooled in UppASD, the model ends in a spiral or canted state, 1.5 meV per spin below this order. That gain is 3.3% of the cooled state's energy. In that state the Y1–Y1 pairs at 4.36 Å that are parallel in this order have a mean cosine of +0.73, and the Y1–Y1 pairs at 5.70 Å that are parallel in this order have a mean cosine of +0.18.", "In a classical Monte Carlo (UppASD) the cooled state orders at 136 K, against 354 K in mean field. Since that state isn't the collinear order that was calculated, neither of its temperatures is given as a value. Couplings from small turns may not hold so far from the calculated order, so they suggest only that turning some spins would lower it. Moments this small change their size as they turn, which the model leaves out, so the temperatures may be wrong by a factor of two or more.", "The response is on a k-mesh of 432 points, with a smearing of 0.1 eV.", "A metal's distant couplings converge slowly. In our test on 142 metals of up to 16 atoms, by the force theorem, a k-mesh 1.5 times as fine, with the couplings faded out by 36 Å, changed the mean-field temperature by a median 1%. It changed those stiffnesses and magnon speeds that we would give as values by a median 3%, and one in ten by over 14%, and it reversed the order's stability against small turns in 9 of the metals."]}, "run_times": {"this_property": ["r²SCAN single point (9 atoms, 112 k-points, spin-polarised, light settings): 21 s on 4 vCPUs (AMD EPYC).", "r²SCAN single point with exchange couplings (9 atoms, 432 k-points, spin-polarised): 13 min on 60 vCPUs (Intel Xeon).", "UppASD, classical Heisenberg Monte Carlo temperature scan with the model's ground state (3 spins and 1,050 couplings per cell, supercells of some thousands of spins): 10 min on 2 vCPUs (AMD EPYC).", "Together these used 14 vCPU-hours."]}}